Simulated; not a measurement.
{"formula": "BiCuPdS3", "space_group": "P2_12_12_1", "property": "surface energy and band edges", "of": {"face": "(1 0 0)", "termination": "Bi, with half a plane of S at 1.69 Å, Bi at 2.49 Å, Cu at 2.73 Å, 2 Pd at 2.85 Å, Cu at 2.97 Å and 6 S at 4.10 Å beneath it as cut"}, "method": {"name": "r²SCAN on a slab, with HSE06 for the band edges that are marked so", "program": "dft", "known_error": "In our tests on ten faces, ionisation energies were on average 0.4 eV off in HSE06 and 0.8 in r²SCAN, and up to 1.1 and 1.7 too low (MgO), and seven faces' affinities 0.3 and 0.4 eV off on average, and up to 0.9 and 1.2; the surface energy is untested."}, "notes": ["The cut isn't flat, but goes round some atoms.", "The cut breaks 6.1 Cu–S (2.28 Å) and 2.0 Bi–S (2.88 Å) bonds per nm², besides 8.1 Bi–Pd (3.25 to 3.28 Å) contacts, for the two new faces together.", "The slab is bare and stoichiometric. A learned potential (PET-OMat) chose its cut and starting positions, from which r²SCAN relaxed it, with its middle held. A reconstruction may have been missed.", "The remaining notes are on the crystal's structure and ground state.", "r²SCAN puts Cu's and Ag's filled d levels too high, so such a compound's gap is typically 0.6 to 1.1 eV too narrow, and can close."], "caution": "Some of these results are doubtful; see the notes after them.", "structure": {"cell": {"a": 4.981, "b": 7.69, "c": 12.779}, "sites": [["Bi", "4a", 0.0724, 0.1201, 0.128], ["Cu", "4a", 0.0239, 0.1192, 0.4371], ["Pd", "4a", 0.0046, 0.6311, 0.7507], ["S", "4a", 0.2279, 0.6342, 0.9148], ["S", "4a", 0.2292, 0.1261, 0.9114], ["S", "4a", 0.2433, 0.3801, 0.7039]], "relaxed_in": "r²SCAN", "starting_structure": "a calculated one from the Open Quantum Materials Database", "slab": {"atoms": 120, "thickness_A": 24.9, "surface_cell": {"a": 7.69, "b": 12.78, "gamma": 90.0}}}, "values": {"surface_energy_J_per_m2": 0.47, "ionisation_energy_eV": 4.01, "electron_affinity_eV": 3.35, "ionisation_energy_hse06_eV": 4.42, "electron_affinity_hse06_eV": 3.09, "gap_at_face_eV": 0.66, "tensile_surface_stress_averaged_over_directions_N_per_m": -0.1, "outer_atoms_move_out_from_slab_middle_A": {"Bi": -0.23}}, "ground_state": {"method": "r²SCAN", "program": "dft", "energy_above_hull_meV_per_atom": 0, "magnetic_order": "none"}, "notes_on_the_results": {"notes": ["Relaxing moves Cu atoms by up to 1.0 Å, so the values are of a face that has rearranged, and may no longer end as it was cut.", "The values leave out spin–orbit coupling, which takes the crystal's gap from 0.66 to 0.58 eV, and can move both band edges.", "Another cut of this face gives 0.54 J/m².", "The remaining notes are on the crystal's structure and ground state.", "The ground state's band edges weren't searched for again with spin–orbit coupling, so its gap with that may be too wide."]}, "run_times": {"this_property": ["The learned potential PET-OMat, first guess at the structure, which DFT may not use (24 atoms): 8 s on 4 vCPUs (Intel Xeon).", "The learned potential PET-OMat, screening and relaxations of candidate slabs, 4 runs: from 60 s (at most 128 atoms, 1 face) to 8.4 min (at most 128 atoms, 15 faces) on 16 vCPUs (AMD EPYC), summing to 14 min.", "r²SCAN relaxation in a fixed cell (24 atoms, 15 k-points, cell with vacuum, 5 steps): 47 s on 4 vCPUs (AMD EPYC 9R45).", "r²SCAN relaxation in a fixed cell, 9 runs (cell with vacuum): from 34 s (48 atoms, 15 k-points, 5 steps) to 10 min (120 atoms, 6 k-points, 5 steps) on 16 vCPUs, summing to 21 min.", "r²SCAN single point, 3 runs (24 atoms): from 36 s (24 k-points, cell with vacuum) to 66 s (72 k-points) on 4 vCPUs, summing to 2.5 min.", "r²SCAN single point, 15 runs: from 14 s (48 atoms, 8 k-points, cell with vacuum) to 4.7 min (120 atoms, 12 k-points, cell with vacuum) on 16 vCPUs, summing to 19 min.", "r²SCAN single point with band energies, 5 runs (cell with vacuum): from 52 s (48 atoms, 24 k-points, bands at 22 k-points) to 5.2 min (120 atoms, 12 k-points, bands at 14 k-points) on 16 vCPUs (AMD EPYC), summing to 15 min.", "r²SCAN single point with band energies, 2 runs (24 atoms, bands at 1 k-point): 23 s (54 k-points) and 24 s (48 k-points) on 4 vCPUs (AMD EPYC).", "HSE06 single point with band energies (24 atoms, 54 k-points, bands at 3 k-points): 96 s on 32 vCPUs (Intel Xeon).", "HSE06 single point, 5 runs (cell with vacuum): from 2.4 min (24 atoms, 12 k-points) to 17 min (72 atoms, 6 k-points) on 16 vCPUs, summing to 45 min.", "Together these used 31 vCPU-hours.", "These runs were for 5 cuts of its faces together."]}}